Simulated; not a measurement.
{"formula": "Mg2PtSn2", "space_group": "C2/m", "property": "orbital make-up of the electronic states", "method": {"name": "r²SCAN, with Löwdin's projections of the states", "program": "our DFT code", "known_error": "In our tests on 61 crystals, our DFT code and VASP agreed within 0.05 eV on a centre and 1 point on a share nine times in ten, but another choice of orbitals often changes a share by 10 to 60% of itself, and typically moves a centre by 0.1 eV, or by 0.3 for an early metal's d and 0.7 for a metal's p."}, "notes": ["Our DFT code projects the states on free atoms' orbitals, made orthogonal by Löwdin's method, and our own script averages over energy, so counts and shares are approximate.", "A shell's centre is the mean energy of the middle 80% of its filled states, over all its element's atoms, and its marks are the means around their 10% and 90% points. Its count includes its share of the bonds, so a formally empty shell has one too.", "Energies are from the Fermi level, and states are counted down to −12 eV, or −17 for Sn 5s and Sn 5p. A shell may have gaps between its marks, so its centre is a mean and needn't be a level. Weight in a distant band can pull a mark far out, and the centre too.", "Densities of states are of both spins, and are converged to about 5%, except beside narrow peaks and in dips. Those at the Fermi level are averaged over about 0.1 eV, so beside a steep edge they take in its tail.", "The rest of the states lies in shells that aren't named, such as most elements' outer s, or in no orbital, as between the atoms. Most metals' empty p shells aren't projected on, so their neighbours' counts and shares take in part of that weight.", "These states are calculated without spin–orbit coupling, which would split Pt 5d and Sn 5p.", "The remaining notes are on the crystal's structure and ground state.", "r²SCAN puts grey tin, the reference for Sn, about 0.1 eV per atom too far below white tin, the metal (against the real difference in Mehl et al., arXiv:2010.07168). So a metal's formation energy can be about 0.1 eV too high for each Sn atom, as our fit to measured intermetallics also finds, with a wide scatter. That changes its energy above the hull only where elemental Sn is a competing phase."], "caution": "The crystal's structure or ground state is in some doubt; see the notes after the results.", "structure": {"cell": {"a": 9.764, "b": 4.186, "c": 11.518, "beta": 110.74}, "sites": [["Mg", "4i", -0.0259, 0, 0.302], ["Mg", "4i", 0.1892, 0, 0.1543], ["Pt", "4i", 0.3053, 0, 0.6837], ["Sn", "4i", 0.3405, 0, 0.4541], ["Sn", "4i", 0.4544, 0, 0.104]], "relaxed_in": "r²SCAN", "starting_structure": "a guess, made by putting other elements into a known structure and scaling its cell"}, "values": {"filled_shells": {"Pt 5d": {"electrons_per_atom": 9.2, "centre_eV": -3.75, "lower_mark_eV": -5.0, "upper_mark_eV": -2.2}, "Sn 5s": {"electrons_per_atom": 1.6, "centre_eV": -7.58, "lower_mark_eV": -10.0, "upper_mark_eV": -2.5}, "Sn 5p": {"electrons_per_atom": 3.3, "centre_eV": -3.08, "lower_mark_eV": -6.7, "upper_mark_eV": -0.6}}, "states_at_the_fermi_level_per_eV_per_atom": 0.34, "mean_states_per_eV_per_atom_in_ranges_from_the_fermi_level": {"−1.5 to 0 eV": 0.4, "−0.3 to 0 eV": 0.36, "0 to 0.3 eV": 0.31, "0 to 1.5 eV": 0.26}, "shares_at_the_fermi_level_percent": {"Sn 5p": 60, "Pt 5d": 12, "Sn 5s": 5, "the rest": 23}, "states_at_the_fermi_level_per_eV_per_atom_of_its_element": {"Pt 5d": 0.2, "Sn 5s": 0.045, "Sn 5p": 0.51}}, "ground_state": {"method": "r²SCAN", "program": "our DFT code", "energy_above_hull_meV_per_atom": 80, "magnetic_order": "none"}, "notes_on_the_results": {"notes": ["Within 1.5 eV of the Fermi level the density of states, per eV and atom and averaged over about 0.1 eV, is highest (0.46) at −1.30 eV. Within 1.5 eV of the Fermi level it is lowest (0.18) at +0.90 eV.", "The remaining notes are on the crystal's structure and ground state.", "The crystal's relaxation moved far from the starting structure."]}, "run_times": {"this_property": ["Our DFT code, r²SCAN single point with density of states (10 atoms, 10×10×10 k-mesh, 17×17×17 k-mesh for the density of states): 2.1 min on 16 vCPUs (AMD EPYC)."]}}